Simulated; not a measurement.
{"formula": "Hg2ZnS3", "space_group": "P3m1", "property": "Seebeck coefficient against doping and temperature", "of": {"carriers": "electrons"}, "method": {"name": "Boltzmann equation at a constant relaxation time, on HSE06's bands with spin–orbit coupling, as our own script fitted them to its levels and r²SCAN's", "program": "The DFT code and BoltzTraP2 26.3.1", "known_error": "In our tests on 16 doped crystals with gaps under 1 eV in r²SCAN, it missed 66 measured coefficients by 20 μV/K in the median, and nine in ten by under 70. Our checks add no k-points between the lines that a note describes, so a value can occasionally be off by several times what they show, above all where many bands cross near an edge, as in a supercell."}, "notes": ["Each mass is that of one parabolic band with as many electrons and the same conductivity or Seebeck coefficient.", "The values without an axis are for grains of all orientations side by side.", "While one sign of carrier conducts, the coefficient depends on how the relaxation time changes with energy, and not on its length. The second set of values has scattering in proportion to the density of states, which in doped crystals missed measurements by more, nearly always falling short, and sometimes had the wrong sign.", "The highest power factor is sought among the dopings of 10¹⁷ to 10²¹ per cm³ that give the coefficient the carriers' own sign, and leave the Fermi level within 0.5 eV of the gap.", "Doping only moves the Fermi level in the static crystal's bands, which is crude at 10²¹ per cm³. Phonon drag and polarons are left out, and whether the crystal can be so doped or so heated isn't calculated."], "caution": "Some of these results are doubtful; see the notes after them.", "values": {"net_doping_per_cm3": [1e+18, 1e+19, 1e+20, 1e+21], "seebeck_coefficient_microvolt_per_K": {"300 K": [-213, -72, -22, null], "600 K": [-304, -133, -43, null], "900 K": [-361, -181, -64, null]}, "seebeck_coefficient_with_scattering_by_density_of_states_microvolt_per_K": {"300 K": [-164, -37, -3, null], "600 K": [-246, -80, -8, null], "900 K": [-297, -118, -15, null]}, "seebeck_coefficient_by_axis_microvolt_per_K": {"a": {"300 K": [-213, -72, -21, null], "600 K": [-303, -132, -42, null], "900 K": [-359, -180, -63, null]}, "c": {"300 K": [-215, -73, -22, null], "600 K": [-306, -135, -44, null], "900 K": [-364, -183, -66, null]}}, "conductivity_over_relaxation_time_1e18_per_ohm_m_s": {"300 K": [0.24, 2.1, 13, null], "600 K": [0.22, 2.0, 13, null], "900 K": [0.2, 1.8, 13, null]}, "conductivity_over_relaxation_time_by_axis_1e18_per_ohm_m_s": {"a": {"300 K": [0.24, 2.1, 13, null], "600 K": [0.22, 1.9, 13, null], "900 K": [0.2, 1.8, 12, null]}, "c": {"300 K": [0.24, 2.1, 14, null], "600 K": [0.22, 2.0, 14, null], "900 K": [0.2, 1.9, 14, null]}}, "undoped_seebeck_coefficient_microvolt_per_K": {"600 K": -591, "900 K": -394}, "undoped_seebeck_coefficient_with_scattering_by_density_of_states_microvolt_per_K": {"600 K": -778, "900 K": -508}, "undoped_seebeck_coefficient_by_axis_microvolt_per_K": {"a": {"600 K": -514, "900 K": -336}, "c": {"600 K": -766, "900 K": -525}}, "undoped_conductivity_over_relaxation_time_1e18_per_ohm_m_s": {"600 K": 0.00047, "900 K": 0.018}, "undoped_conductivity_over_relaxation_time_by_axis_1e18_per_ohm_m_s": {"a": {"600 K": 0.00049, "900 K": 0.019}, "c": {"600 K": 0.00043, "900 K": 0.017}}, "undoped_carriers_of_each_sign_per_cm3": {"600 K": 1900000000000000.0, "900 K": 8.1e+16}, "fermi_level_above_the_conduction_band_bottom_eV": {"300 K": [0.01, 0.14, 0.5, null], "600 K": [-0.05, 0.12, 0.49, null], "900 K": [-0.13, 0.09, 0.48, null]}, "conductivity_mass_in_electron_masses": {"300 K": [0.12, 0.13, 0.21, null], "600 K": [0.13, 0.14, 0.22, null], "900 K": [0.14, 0.15, 0.22, null]}, "seebeck_mass_in_electron_masses": {"300 K": [0.11, 0.12, 0.15, null], "600 K": [0.11, 0.12, 0.16, null], "900 K": [0.12, 0.13, 0.16, null]}, "highest_power_factor_over_relaxation_time_1e10_W_per_m_K2_s": {"300 K": 1.3, "600 K": 3.5, "900 K": 6.3}, "doping_at_that_power_factor_per_cm3": {"300 K": 3e+18, "600 K": 1e+19, "900 K": 2e+19}, "seebeck_coefficient_at_that_power_factor_microvolt_per_K": {"300 K": -134, "600 K": -135, "900 K": -134}, "gap_of_these_bands_eV": 0.97}, "structure": {"cell": {"a": 4.041, "c": 10.07}, "sites": [["Hg", "1a", 0, 0, 0], ["Hg", "1b", "1/3", "2/3", 0.3522], ["Zn", "1c", "2/3", "1/3", 0.67], ["S", "1a", 0, 0, 0.2503], ["S", "1b", "1/3", "2/3", 0.6041], ["S", "1c", "2/3", "1/3", 0.9]], "relaxed_in": "r²SCAN", "starting_structure": "a calculated one from the Alexandria database"}, "ground_state": {"method": "r²SCAN", "program": "dft", "energy_above_hull_meV_per_atom": 55, "magnetic_order": "none"}, "notes_on_the_results": {"notes": ["The bands are r²SCAN's, corrected by a fit to HSE06's own levels at 44 k-points. Near the edges the fit misses a point that is left out of it by about 6 meV, on average.", "The bands have a gap of 0.97 eV, against a gap of 0.35 eV in r²SCAN with spin–orbit coupling.", "Within 0.3 eV of their bottom, the conduction bands have minima at Γ (one valley).", "The sums count the calculated bands' states within 1.2 eV of the band edges, with BoltzTraP2's limit on the Fermi function's argument (fd._FD_XMAX) set to 60. For the second set, our script finds the mean squared velocity at each energy in bins of 0.005 meV, on up to eight randomly shifted k-meshes.", "BoltzTraP2 interpolated the bands from 405 k-points that symmetry leaves distinct, and misses further points near the edges by about 1 meV. The crystal's lattice planes lie up to 10.1 Å apart, so each k-point near a band edge was put on a line of 12 across the zone, at right angles to those planes. As a check, the sums were repeated with lines of half as many, and with a Fourier series that is smoother from one line to the next, each time with other random shifts. That changes the given tables of Seebeck coefficients and conductivities by 2% or less, with a coefficient's size taken as at least 86 μV/K and at most 500.", "The undoped values hang on the gap, and the coefficient above all on the assumption that electrons and holes have the same relaxation time. At 600 and 900 K they hold only for a perfect crystal, since a real one's defects can outnumber so few carriers. At 300 K so few carriers cross the gap that they aren't given.", "A null Seebeck coefficient at one doping is where the Fermi level would lie over 0.5 eV beyond the gap, which wasn't calculated.", "The remaining notes are on the crystal's structure and ground state.", "In r²SCAN, a gap as narrow as this crystal's is often half the real one, or less."]}, "run_times": {"this_property": ["r²SCAN+SOC single point with band energies, 4 runs (6 atoms, 144 k-points): from 7 s (bands at 31 k-points) to 13 s (bands at 70 k-points) on 16 vCPUs, summing to 39 s.", "r²SCAN+SOC single point with band energies, 3 runs (6 atoms, 144 k-points): from 11 s (bands at 6 k-points) to 41 s (bands at 10 k-points) on 4 vCPUs, summing to 69 s.", "Gaussian-process model of a hybrid's correction to the bands, 3 runs: 1 to 2 s each on 4 vCPUs (Intel Xeon), summing to 4 s.", "HSE06+SOC single point with band energies, 2 runs (6 atoms, 50 k-points, light settings): 1.9 min (bands at 19 k-points) and 2.1 min (bands at 15 k-points) on 16 vCPUs (AMD EPYC).", "r²SCAN+SOC single point with band energies, 2 runs (6 atoms, 144 k-points): 34 s (bands at 116 k-points) and 36 s (bands at 117 k-points) on 16 vCPUs (Intel Xeon).", "BoltzTraP2, band interpolation and Boltzmann transport, 3 runs (6 atoms, 12 bands): from 27 s to 36 s (both of those: 405 irreducible k-points) on 4 vCPUs (AMD EPYC), summing to 92 s.", "BoltzTraP2, band interpolation and search for valleys (6 atoms, 12 bands, 178 irreducible k-points): 22 s on 4 vCPUs (AMD EPYC).", "Together these used 1.8 vCPU-hours."]}}